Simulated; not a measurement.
{"material": "amorphous As₁₀Ge₆Te₇₆Se₈", "nominal_atomic_percent": {"As": 10.0, "Ge": 6.0, "Se": 8.0, "Te": 76.0}, "how_its_cells_were_made": "A learned potential (a NEP) cooled 6 melts of about 100 atoms (starting temperature 1200 K) at 0.7 K/ps, under 0.3 GPa, and another, PET-MAD, annealed them. VASP, in r²SCAN+rVV10 without spin, then relaxed each glass's atoms and volume at 0 K. The melts were cooled under a load, which was chosen to bring six trial glasses near their measured densities. So fast a quench leaves more disorder than a real glass has, and the composition may really crystallise or unmix.", "cells": 6, "density": {"method": "The volume that VASP's r²SCAN+rVV10 gave after the learned potential's quench.", "known_error": "It was about 4% under the measured density in 32 chalcogenide glasses and films.", "g_per_cm3": 5.46}, "thermal_conductivity": {"method": "Calculated by the harmonic theory of Allen and Feldman, in r²SCAN+rVV10 without spin, by our plane-wave PAW DFT code. That relaxed each cell's atoms again at its volume, to 0.003 eV/Å, and found its force constants by perturbation theory, at 300 eV and Γ. They were interpolated to 4×4×4 wavevectors. The long-ranged forces of the Born charges are left out in every cell, where the filled and empty levels at that k-point, which may be a defect's, lie within 0.5 eV, and the levels there are smeared by 0.05 eV. A mode's diffusivity sums its couplings to the others by the heat flux, and we gave that sum's delta function a Gaussian's standard deviation of 0.26 to 0.27 meV, which is four spacings of the lower half of the modes. The modes have Bose–Einstein statistics, and the structure is frozen at every temperature. Anharmonicity, the long free paths of sound waves, any electrons' heat and a film's interfaces are left out.", "known_error": "It usually reads low, and it failed its check on changes. For about 35 chalcogenide glasses and films at room temperature, it gave a median of about 0.75 of the measured value, and 0.6 to 1.15 for eight in ten. Most bulk selenides read about 0.7, as did Ge₂Sb₂Te₅, the best-measured film, while one laboratory's films and two Te-rich glasses mostly read high. It followed the changes among bulk Ge–Ga–Se glasses, but among like tellurides it did worse than assuming none. Other temperatures are unchecked, and many such glasses soften or crystallise below 600 K.", "numerical_tests": "In tests on about ten chalcogenide cells, another k-point moved the value at 300 K by up to 4%, and the recommended 500 eV by about 1% at most. Leaving out the Born charges' forces lowered it by 2 to 6%. VASP's force constants, with our own sum, gave 7% more in one cell. Twice the atoms moved GeSe₂'s by −1 ± 3%.", "cautions": ["Some of these results are doubtful; see the notes after them."], "at_300_k_w_per_m_k": 0.137, "its_standard_error_over_the_cells": 0.003, "by_cell_at_300_k_w_per_m_k": {"1": 0.134, "2": 0.143, "3": 0.147, "4": 0.133, "5": 0.131, "6": 0.134}, "thermal_diffusivity_at_300_k_mm2_per_s": 0.119, "by_temperature_w_per_m_k": {"100 K": 0.13, "150 K": 0.134, "200 K": 0.136, "250 K": 0.136, "300 K": 0.137, "400 K": 0.137, "500 K": 0.137, "600 K": 0.138}, "notes_on_the_results": {"cautions": ["In cells 1, 2, 3 and 5, some interpolated modes away from Γ are imaginary, and are left out.", "In cell 3, halving or doubling the Gaussian changes the value at 300 K by 27%.", "In cell 3, halving or doubling the Gaussian changes the value at 100 K by 29%."]}}, "minimum_thermal_conductivity": {"method": "Cahill and Pohl's formula, for comparison, with the speeds of sound from Voigt's averages of VASP's r²SCAN+rVV10 elastic constants. For those a learned potential proposed how the ions follow a strain.", "known_error": "It reads high. For about 35 chalcogenides, the value at 300 K was a median 1.3 times the measured one, and 1.1 to 2.1 for eight in ten. Such cells' Young's moduli average about 14% under the measured ones, so the speeds are probably a little low.", "longitudinal_and_transverse_speeds_km_per_s": [2.17, 1.16], "at_300_k_w_per_m_k": 0.23, "at_high_temperature_w_per_m_k": 0.23}, "thermodynamics": {"method": "Our harmonic sums over the same r²SCAN+rVV10 modes of our DFT code, at constant volume.", "known_error": "They weren't checked against measurements. They leave out anharmonicity, expansion, the glass transition and the configurational entropy.", "heat_capacity_j_per_g_k": {"100 K": 0.177, "150 K": 0.196, "200 K": 0.204, "250 K": 0.208, "300 K": 0.211, "400 K": 0.213, "500 K": 0.214, "600 K": 0.215}, "vibrational_entropy_at_300_k_j_per_k_and_mole_of_atoms": 49.3, "zero_point_energy_mev_per_atom": 18.6}, "vibrations": {"method": "Our sums over the same harmonic r²SCAN+rVV10 modes and Allen–Feldman diffusivities of our DFT code, with the cells pooled. A participation ratio is 1 where all atoms share a mode's energy equally.", "known_error": "They weren't checked against measurements. In four cells of various glasses, VASP's wavenumbers agreed within about 5 cm⁻¹ (root mean square). So small a cell describes the lowest band poorly, and overstates a localised mode's participation ratio.", "columns": ["per cent of the modes", "their mean diffusivity in mm²/s", "per cent of the conductivity at 300 K", "their mean participation ratio at Γ"], "by_wavenumber_per_cm": {"0 to 20": [4.2, 0.476, 17.1, 0.43], "20 to 40": [13.2, 0.25, 28.4, 0.47], "40 to 60": [16.0, 0.177, 24.4, 0.46], "60 to 80": [15.7, 0.125, 16.8, 0.43], "80 to 100": [11.1, 0.076, 7.1, 0.31], "100 to 120": [6.2, 0.038, 2.0, 0.17], "120 to 140": [6.0, 0.031, 1.6, 0.15], "140 to 160": [7.4, 0.022, 1.4, 0.14], "160 to 180": [6.8, 0.015, 0.8, 0.09], "180 to 200": [4.2, 0.008, 0.3, 0.05], "200 to 220": [3.5, 0.004, 0.1, 0.05], "220 to 240": [2.8, 0.003, 0.1, 0.04], "240 to 260": [1.8, 0.003, 0.0, 0.04], "260 to 280": [0.9, 0.002, 0.0, 0.03], "280 to 300": [0.2, 0.0, 0.0, 0.03]}}, "run_times": ["r²SCAN+rVV10 relaxation, perturbation theory and Allen–Feldman sums in our DFT code, 6 runs (100 atoms): 3,179 to 3,986 s each on 16 vCPUs (AMD EPYC)."]}